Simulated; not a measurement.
{"formula": "NiSnF4", "space_group": "C2", "property": "phonon spectrum", "method": {"name": "harmonic phonons by finite displacements in r²SCAN+U+rVV10", "program": "Our DFT code for the forces and phonopy 4.13 for the interpolation, with our own scripts for the force constants and sums", "known_error": "In our tests of r²SCAN, 11 of 136 crystals with a measured structure had an imaginary mode, and in 7 crystals whose lowest mode was at 20i to 73i cm⁻¹, VASP's lay within 9 cm⁻¹ of it."}, "notes": ["The force constants are from frozen waves at 6 distinct wavevectors, on a superlattice that is at least 9 Å across.", "The LO–TO splitting is from Born charges and ε∞ found by perturbation theory in our DFT code with PBEsol+U, on the crystal as relaxed in PBEsol+U, with a U of 6.2 eV on Ni, so the longitudinal modes and the highest frequency are less sure than the rest.", "The optical frequencies at Γ are without the shift of the longitudinal modes.", "The zone's boundary is listed only where a wave doubles the cell.", "The forces are those of its calculated ferrimagnetic order at 0 K.", "The dispersion's lines are in the reciprocal axes of the conventional cell, and run from Γ up to the wave that doubles the primitive cell. A point with * is interpolated, which is least sure for the lowest branches, and can make a real mode imaginary. At ζ = 0 the longitudinal modes have their shift for that direction. On a superlattice under 10 Å across, a low mode with * can be off by half or more, as one was in our test of HfVGe.", "A negative frequency is an imaginary one.", "Wavevectors q are in the reciprocal axes of the conventional cell.", "The values leave out spin–orbit coupling.", "The remaining notes are on the crystal's structure and ground state.", "In our tests on five chlorides and bromides, the gap in r²SCAN with a U was up to 1.5 eV too narrow. We have tested no fluoride, whose gap may be several eV too narrow.", "r²SCAN+U+rVV10 can choose the wrong magnetic order, or give one to a crystal that really has none."], "caution": "Some of these results are doubtful; see the notes after them.", "structure": {"cell": {"a": 13.128, "b": 5.446, "c": 4.887, "beta": 109.1}, "sites": [["Ni", "2a", 0, 0, 0], ["Ni", "2b", 0, 0.4713, 0.5], ["Sn", "4c", 0.2127, 0.6195, 0.237], ["F", "4c", 0.057, 0.7301, 0.2949], ["F", "4c", 0.0661, 0.2432, 0.2983], ["F", "4c", 0.1403, 0.455, 0.8318], ["F", "4c", 0.1515, 0.9372, 0.9743]], "relaxed_in": "r²SCAN+U+rVV10 (U = 2.4 eV on Ni)", "starting_structure": "a calculated one from the Alexandria database"}, "values": {"has_imaginary_modes": true, "most_imaginary_frequency_cm-1": -32, "most_imaginary_at": "q = (1, 0, 0)", "highest_frequency_cm-1": 551, "optical_frequencies_at_gamma_cm-1": [-18, 55, 86, 97, 105, 112, 123, 143, 165, 170, 189, 194, 200, 212, 227, 230, 234, 247, 265, 284, 289, 321, 328, 332, 348, 350, 356, 398, 436, 450, 459, 494, 530], "highest_longitudinal_frequency_at_gamma_cm-1": 539, "frequencies_at_zone_boundary_cm-1": {"q = (1, 0, 0)": [-32, 8, 50, 59, 61, 71, 100, 113, 118, 121, 138, 146, 183, 190, 208, 212, 215, 219, 228, 232, 264, 266, 297, 306, 320, 323, 323, 349, 371, 386, 401, 449, 467, 489, 494, 531], "q = (1/2, 1/2, 0)": [40, 61, 64, 77, 86, 93, 103, 112, 128, 147, 153, 166, 169, 182, 193, 204, 212, 226, 233, 236, 254, 271, 290, 301, 310, 316, 325, 340, 362, 382, 417, 435, 442, 477, 501, 543], "q = (1, 0, 1/2)": [43, 56, 60, 66, 74, 81, 104, 111, 119, 119, 149, 154, 162, 184, 185, 205, 212, 228, 239, 257, 259, 271, 292, 308, 310, 321, 324, 331, 353, 378, 417, 424, 431, 481, 534, 535], "q = (1/2, 1/2, 1/2)": [44, 47, 70, 74, 93, 102, 113, 121, 136, 141, 147, 149, 166, 169, 182, 192, 204, 221, 229, 234, 258, 279, 292, 300, 320, 333, 338, 340, 352, 370, 419, 447, 456, 460, 506, 517], "q = (0, 0, 1/2)": [50, 55, 59, 65, 86, 89, 91, 108, 113, 122, 139, 141, 174, 186, 195, 201, 223, 224, 228, 246, 255, 274, 291, 298, 314, 318, 332, 338, 343, 373, 428, 431, 433, 460, 533, 551]}, "dispersion_cm-1": {"(ζ, 0, 0)": {"ζ = 0": [0, 0, 0, 13, 55, 86, 97, 110, 112, 123, 143, 170, 178, 191, 200, 210, 212, 227, 230, 239, 247, 278, 289, 293, 321, 328, 344, 350, 350, 394, 408, 450, 459, 488, 494, 530], "ζ = 1/2*": [-27, 14, 34, 42, 61, 85, 93, 107, 114, 127, 137, 158, 186, 187, 205, 209, 211, 227, 229, 235, 254, 271, 294, 302, 318, 323, 336, 349, 363, 390, 405, 450, 464, 489, 494, 531], "ζ = 1": [-32, 8, 50, 59, 61, 71, 100, 113, 118, 121, 138, 146, 183, 190, 208, 212, 215, 219, 228, 232, 264, 266, 297, 306, 320, 323, 323, 349, 371, 386, 401, 449, 467, 489, 494, 531]}, "(0, ζ, 0)": {"ζ = 0": [-18, 0, 0, 0, 64, 86, 104, 105, 113, 123, 147, 165, 170, 189, 194, 206, 212, 227, 234, 247, 248, 265, 284, 290, 323, 333, 345, 348, 356, 380, 398, 436, 456, 491, 494, 535], "ζ = 1/2*": [36, 57, 62, 78, 88, 98, 100, 110, 133, 140, 155, 165, 173, 180, 198, 200, 216, 223, 234, 235, 256, 270, 293, 294, 309, 315, 328, 338, 368, 377, 421, 431, 444, 477, 501, 543], "ζ = 1": [-32, 8, 50, 59, 61, 71, 100, 113, 118, 121, 138, 146, 183, 190, 208, 212, 215, 219, 228, 232, 264, 266, 297, 306, 320, 323, 323, 349, 371, 386, 401, 449, 467, 489, 494, 531]}, "(0, 0, ζ)": {"ζ = 0": [-11, 0, 0, 0, 55, 87, 97, 108, 112, 128, 143, 165, 170, 189, 194, 200, 212, 230, 232, 246, 247, 270, 289, 290, 321, 328, 338, 348, 350, 363, 398, 450, 459, 477, 530, 539], "ζ = 1/4*": [20, 36, 46, 49, 67, 87, 94, 109, 115, 124, 141, 154, 177, 184, 194, 202, 215, 225, 230, 241, 261, 272, 288, 294, 309, 329, 334, 341, 349, 372, 410, 438, 445, 475, 528, 547], "ζ = 1/2": [50, 55, 59, 65, 86, 89, 91, 108, 113, 122, 139, 141, 174, 186, 195, 201, 223, 224, 228, 246, 255, 274, 291, 298, 314, 318, 332, 338, 343, 373, 428, 431, 433, 460, 533, 551]}}, "density_of_states": {"bin_width_cm-1": 40, "percent_of_modes": [2, 10, 11, 9, 10, 11, 8, 8, 10, 4, 5, 5, 3, 3], "percent_imaginary": 0.2}, "mean_frequency_cm-1": null, "zero_point_energy_meV_per_atom": null, "vibrational_entropy_J_per_K_mol_atoms": null, "isochoric_heat_capacity_J_per_K_mol_atoms": null}, "ground_state": {"method": "r²SCAN+U+rVV10", "program": "our DFT code", "energy_above_hull_meV_per_atom": 47, "magnetic_order": "ferrimagnetic"}, "notes_on_the_results": {"notes": ["There are imaginary modes at 2 of the 6 wavevectors that were calculated. The lowest calculated mode is 32i cm⁻¹ at the zone-boundary point q = (1, 0, 0). It has 52% of its kinetic energy on Sn and 46% on F. F moves furthest. So the crystal would distort at 0 K, unless zero-point motion prevents it. Heat can make such a structure stable, which harmonic phonons can't show.", "The sums over the modes don't count as values, since they need every mode to be real. With every imaginary mode, which is 0.2% of all, taken as a real one of the same size, the sums over the zone give a mean frequency of 244 cm⁻¹, a zero-point energy of 45.4 meV per atom, and at 298 K an entropy of 27.8 and a heat capacity of 21.7 J/(K·mol of atoms).", "The remaining notes are on the crystal's structure and ground state.", "Another structure of this formula, one from Alexandria in space group P-1, lies 31 meV per atom below the crystal.", "Its opposed Ni moments are equal, as in an antiferromagnet, and it counts as ferrimagnetic only because no symmetry relates their sites."]}, "run_times": {"this_property": ["Our DFT code, r²SCAN+U+rVV10 single point, 166 runs (spin-polarised): from 18 s (12 atoms, 120 k-points) to 2.0 min (24 atoms, 60 k-points) on 16 vCPUs (Intel Xeon), summing to 2.5 h.", "Our DFT code, PBEsol+U single point (12 atoms, 60 k-points, spin-polarised): 27 s on 4 vCPUs (Intel Xeon).", "Our DFT code, PBEsol+U relaxation, 2 runs (12 atoms, spin-polarised): 19 s (243 k-points, 2 steps) and 41 s (60 k-points, 9 steps) on 16 vCPUs (Intel Xeon).", "Our DFT code, PBEsol+U single point with band energies, 3 runs (12 atoms, 243 k-points, spin-polarised): from 18 s (bands at 25 k-points) to 36 s (bands at 118 k-points) on 16 vCPUs (Intel Xeon), summing to 75 s.", "Our DFT code, PBEsol+U DFPT permittivity and Born charges with their ground state (12 atoms, 60 k-points, further k-points of its own for the field's response, spin-polarised): 44 s on 16 vCPUs (Intel Xeon).", "phonopy, phonon spectrum and thermal properties from given force constants (12 atoms): 6 s on 4 vCPUs (AMD EPYC).", "phonopy, phonon density of states from given force constants (12 atoms): 4 s on 4 vCPUs (AMD EPYC).", "phonopy, phonon dispersion from given force constants (12 atoms): 2 s on 4 vCPUs (AMD EPYC).", "Together these used 41 vCPU-hours."]}}